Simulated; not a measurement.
{"reaction": "Co(nacnac)3 → Co(nacnac)2 + nacnac", "what": "Loss of nacnac from tris(N,N'-dimethyl-2,4-pentanediiminato)cobalt as a radical, in the gas", "ligands": {"nacnac": "N,N'-dimethyl-2,4-pentanediiminato"}, "about": "Each species is calculated as one uncharged molecule in vacuum, in its lowest form found, whatever its form in a real solid, liquid or vapour. Molecules are chosen to fill series, and some have never been made.", "series": ["Loss of nacnac from M(nacnac)3 as a radical, in the gas", "Loss of X from CoX3 as a radical, in the gas"], "method": {"program": "The DFT code, in Gaussian basis sets, with all electrons and scalar relativity (X2C).", "structures": "Shapes, conformers and spins were searched with the learned potential OrbMol-v2. The lowest few of each spin were then relaxed in PBE0-D3(BJ), which also gave the harmonic vibrations. That used x2c-TZVPPall on C and H, and the energies' basis on other atoms.", "energies": "Single points on those structures, each with a search for lower electronic states, in x2c-TZVPPall (quadruple zeta from K on) with added diffuse functions, and with no counterpoise correction. Open shells are unrestricted, and so is a singlet where that lowers it. Each species has the spin that is lowest in ωB97M-V, which is the main method. ωB97M(2) is a double hybrid. Its second-order term can fail badly for a partly filled d shell, above all in the first row.", "thermal_terms": "An ideal gas at 1 bar, of rigid rotors with PBE0-D3(BJ)'s unscaled harmonic vibrations. The entropy of modes under about 100 cm⁻¹ is damped by Grimme's formula. Only one conformer counts, so entropies and free energies of floppy molecules are rough. All the methods share these terms, and the spin–orbit shift.", "charges_and_bond_orders": "Intrinsic charges and spin populations come from the DFT code's own form of intrinsic atomic orbitals, and bond orders are Wiberg–Mayer indices in similar orbitals.", "spin_orbit_coupling": "Only degenerate radicals' first-order lowering is counted, from their PBE0 orbitals, or for a free atom from the DFT code's built-in PBE atom."}, "check_against_measurements": "This reaction counts as unchecked, as the check had too few cases like it. On 30 measured transition metals' bond enthalpies (nearly all to F, Cl or methyl, and none of them to Zr or Hf), ωB97M-V is off by a mean of 18 kJ/mol (4.8%), and passes the marks that were set beforehand.", "check_of_the_search": "Of 139 random reactions that were searched again, with 2.5 times the effort and other random starts, 0 of 263 species and 2 of 32 saddles came out over 4 kJ/mol lower. The largest fall in a barrier was 41 kJ/mol (13%). The reaction enthalpies moved by a mean of 0.1 kJ/mol (0.04%). That leaves out 1 whose repeat hadn't ended.", "doubts": ["Some of these results are doubtful; see the notes after them."], "products_less_reactants": {"enthalpy_at_298_K_kJ_per_mol": {"ωB97M-V": 136.7, "PBE0-D3(BJ)": 93.9, "r²SCAN-D4": 153.2, "ωB97M(2)": 230.4}, "agreement": "The 4 values agree on its sign. They span 137 kJ/mol, or 100% of ωB97M-V's.", "its_parts_kJ_per_mol": {"ωB97M-V electronic energy": 158.8, "spin–orbit shift": 0.0, "PBE0-D3(BJ) zero-point energy": -32.5, "heating to 298 K": 10.5}, "PBE0-D3(BJ)_entropy_at_298_K_J_per_mol_K": 311, "ωB97M-V_Gibbs_energy_at_1_bar_kJ_per_mol": {"298 K": 44, "500 K": -16, "700 K": -74}, "D3(BJ)_dispersion's_part_of_PBE0's_value_kJ_per_mol": 82.6}, "the_broken_bond_in_PBE0-D3(BJ)": {"ligand": "nacnac", "binds": "by 2 of its 2 possible donor atoms", "distances_Å": {"Co–N": [1.998, 1.998]}, "sum_of_those_bonds'_orders": 0.81, "ligand's_intrinsic_charge_e": -0.42, "ligand's_Bader_charge_e": -0.47, "electronic_energy_to_part_the_unrelaxed_fragments_kJ_per_mol": 316, "their_relaxation_afterwards_kJ_per_mol": {"the rest": -149, "the ligand": -51}}, "ceilings_on_the_rate": {"method": "A rough ceiling, as no path was searched: the equilibrium constant, times the rate at which the two products would rejoin if every collision of hard spheres 5 Å across did so, and at most kT/h. A barrier to rejoining, a change of spin or the need to line up makes the real rate lower, perhaps by powers of ten. It's the forward rate alone, in the high-pressure limit, so a small molecule at a reactor's pressure can be far slower, and a surface far faster. The rates aren't checked against measurements, and an error of 10 kJ/mol changes one 8-fold at 300 °C. The methods share their entropies, whose error can be tenfold too, and isn't in the spread.", "200 °C": {"log10_of_the_rate_per_s": {"ωB97M-V": 10.5, "PBE0-D3(BJ)": 13.0, "r²SCAN-D4": 8.6, "ωB97M(2)": 0.1}, "spread_across_methods_in_powers_of_ten": 12.9, "at the cap that kT/h sets": ["PBE0-D3(BJ)"], "in_ωB97M-V": {"set_by": "the products' parting", "ΔH_kJ_per_mol": 137, "log10_of_the_prefactor_of_exp(−ΔH/RT)_per_s": 25.6}}, "300 °C": {"log10_of_the_rate_per_s": {"ωB97M-V": 12.9, "PBE0-D3(BJ)": 13.1, "r²SCAN-D4": 11.4, "ωB97M(2)": 4.4}, "spread_across_methods_in_powers_of_ten": 8.7, "at the cap that kT/h sets": ["PBE0-D3(BJ)"], "in_ωB97M-V": {"set_by": "the products' parting", "ΔH_kJ_per_mol": 137, "log10_of_the_prefactor_of_exp(−ΔH/RT)_per_s": 25.4}}, "400 °C": {"log10_of_the_rate_per_s": {"ωB97M-V": 13.1, "PBE0-D3(BJ)": 13.1, "r²SCAN-D4": 13.1, "ωB97M(2)": 7.4}, "spread_across_methods_in_powers_of_ten": 5.8, "at the cap that kT/h sets": ["ωB97M-V", "PBE0-D3(BJ)", "r²SCAN-D4"]}}, "species": [{"species": "Co(nacnac)3", "name": "tris(N,N'-dimethyl-2,4-pentanediiminato)cobalt", "formula": "C21H39CoN6", "spin": "singlet", "spins_tried": ["singlet", "triplet", "quintet"], "starts_relaxed": {"by the learned potential": 46, "by DFT, until clearly higher": 3}, "in_PBE0-D3(BJ)": {"bonds_to_the_centre": [{"ligand": "nacnac", "count": 1, "binds": "by 2 of its 2 possible donor atoms", "distances_Å": {"Co–N": [1.998, 1.998]}, "sum_of_those_bonds'_orders": 0.81, "ligand's_intrinsic_charge_e": -0.42}, {"ligand": "nacnac", "count": 2, "binds": "by 2 of its 2 possible donor atoms", "distances_Å": {"Co–N": [1.952, 1.957]}, "sum_of_those_bonds'_orders": 0.87, "ligand's_intrinsic_charge_e": -0.38}], "angles_degrees": {"N–Co–N": [85, 87, 88, 90, 91, 93, 96, 172, 179]}, "centre's_charge_e": {"intrinsic": 1.17, "Bader": 1.34}, "dipole_moment_D": 0.19, "highest_filled_level_eV": -4.72, "orbital_gap_eV": 4.33, "zero_point_energy_kJ_per_mol": 1546.3, "entropy_at_298_K_J_per_mol_K": 789, "strongest_harmonic_infrared_bands_[cm⁻¹,km/mol]": [[1561, 878], [1572, 273], [1644, 497], [2986, 157], [3019, 271]], "atoms_Å": "Co 0.000 0.000 0.000; C -1.544 4.022 0.668; C -1.386 2.604 0.181; N -0.334 1.898 0.525; C 0.516 2.487 1.546; C -2.435 2.136 -0.618; C -2.567 0.863 -1.184; C -3.802 0.668 -2.025; N -1.701 -0.114 -1.042; C -1.905 -1.269 -1.899; H -2.339 4.520 0.120; H -1.802 4.048 1.730; H -0.622 4.593 0.547; H -0.061 3.050 2.281; H 1.265 3.166 1.122; H 1.039 1.702 2.079; H -3.232 2.835 -0.821; H -4.503 1.482 -1.857; H -3.557 0.653 -3.090; H -4.299 -0.276 -1.796; H -2.291 -0.986 -2.879; H -0.959 -1.774 -2.057; H -2.606 -1.991 -1.463; C -0.886 -1.602 3.871; C -0.142 -1.081 2.671; N -0.790 -0.434 1.732; C -2.189 -0.143 1.943; C 1.234 -1.336 2.638; C 2.144 -0.688 1.799; C 3.601 -0.848 2.133; N 1.786 0.077 0.796; C 2.802 0.936 0.225; H -0.239 -2.242 4.467; H -1.227 -0.782 4.508; H -1.771 -2.169 3.575; H -2.826 -1.007 1.705; H -2.400 0.146 2.975; H -2.502 0.674 1.302; H 1.641 -1.948 3.429; H 4.185 -1.074 1.238; H 3.738 -1.649 2.856; H 4.012 0.068 2.565; H 3.380 1.447 1.000; H 3.500 0.380 -0.410; H 2.334 1.698 -0.389; C 1.727 -3.827 -0.778; C 1.351 -2.378 -0.911; N 0.308 -1.914 -0.264; C -0.580 -2.885 0.339; C 2.119 -1.607 -1.786; C 1.761 -0.339 -2.260; C 2.524 0.165 -3.454; N 0.823 0.405 -1.724; C 0.477 1.645 -2.378; H 1.748 -4.130 0.270; H 2.706 -4.004 -1.218; H 1.008 -4.472 -1.289; H -0.802 -3.709 -0.346; H -1.522 -2.411 0.594; H -0.162 -3.309 1.258; H 2.962 -2.090 -2.260; H 2.905 1.175 -3.287; H 1.887 0.205 -4.340; H 3.361 -0.495 -3.674; H 1.179 2.452 -2.124; H -0.511 1.968 -2.068; H 0.468 1.550 -3.466"}}, {"species": "Co(nacnac)2", "name": "bis(N,N'-dimethyl-2,4-pentanediiminato)cobalt", "formula": "C14H26CoN4", "spin": "quartet", "⟨S²⟩_in_ωB97M-V": 3.763, "spins_tried": ["doublet", "quartet"], "electronic_energies_of_other_low_spins_over_this_one_kJ_per_mol": {"broken-symmetry doublet (a mixture of spins, with ⟨S²⟩ = 0.95 in ωB97M-V)": {"ωB97M-V": 59.9, "PBE0-D3(BJ)": 63.8, "r²SCAN-D4": 33.1, "ωB97M(2)": 12.6}}, "starts_relaxed": {"by the learned potential": 66, "by DFT, until clearly higher": 2}, "in_PBE0-D3(BJ)": {"bonds_to_the_centre": [{"ligand": "nacnac", "count": 2, "binds": "by 2 of its 2 possible donor atoms", "distances_Å": {"Co–N": [1.955, 1.955]}, "sum_of_those_bonds'_orders": 0.74, "ligand's_intrinsic_charge_e": -0.61}], "angles_degrees": {"N–Co–N": [97, 116]}, "centre's_charge_e": {"intrinsic": 1.23, "Bader": 1.24}, "centre's_intrinsic_spin_population": 2.62, "dipole_moment_D": 0.0, "highest_filled_level_eV": -4.9, "orbital_gap_eV": 4.64, "zero_point_energy_kJ_per_mol": 1017.3, "entropy_at_298_K_J_per_mol_K": 663, "strongest_harmonic_infrared_bands_[cm⁻¹,km/mol]": [[1426, 350], [1543, 846], [1582, 337], [1618, 508], [3001, 331]], "atoms_Å": "Co 0.000 0.000 0.000; C 3.355 -2.275 1.409; C 2.502 -1.276 0.678; N 1.201 -1.256 0.896; C 0.626 -2.197 1.831; C 3.165 -0.411 -0.206; C 2.637 0.608 -1.013; C 3.616 1.369 -1.862; N 1.357 0.924 -1.062; C 0.926 1.995 -1.931; H 3.271 -2.145 2.491; H 4.402 -2.174 1.131; H 3.037 -3.297 1.189; H 0.788 -3.239 1.534; H 1.024 -2.078 2.846; H -0.451 -2.034 1.881; H 4.234 -0.550 -0.275; H 4.629 1.000 -1.718; H 3.364 1.283 -2.922; H 3.599 2.435 -1.620; H -0.154 2.112 -1.840; H 1.148 1.796 -2.986; H 1.385 2.957 -1.674; C -3.814 -1.159 -1.591; C -2.738 -0.499 -0.772; N -1.475 -0.797 -1.006; C -1.153 -1.751 -2.043; C -3.164 0.410 0.207; C -2.399 1.166 1.109; C -3.158 2.062 2.048; N -1.082 1.130 1.172; C -0.398 1.954 2.144; H -3.684 -0.942 -2.654; H -4.801 -0.818 -1.288; H -3.776 -2.246 -1.484; H -1.585 -2.741 -1.854; H -1.493 -1.427 -3.034; H -0.070 -1.871 -2.091; H -4.234 0.549 0.278; H -2.860 3.106 1.919; H -2.952 1.802 3.090; H -4.229 1.987 1.881; H 0.676 1.794 2.050; H -0.679 1.709 3.175; H -0.587 3.024 1.996"}}, {"species": "nacnac", "name": "the neutral radical of the N,N'-dimethyl-2,4-pentanediiminato ligand", "formula": "C7H13N2", "smiles": "C[N]C(C)=CC(C)=NC", "spin": "doublet", "⟨S²⟩_in_ωB97M-V": 0.799}], "notes_on_the_results": {"doubts": ["Without the double hybrid the functionals' values of the reaction energy still span 59 kJ/mol, and no CCSD(T) decides between them.", "The reaction energy by ωB97M(2) lies 77 kJ/mol outside the range of ωB97M-V, PBE0-D3(BJ) and r²SCAN-D4. Either side may be wrong, as where one determinant describes a species badly."]}, "run_times": ["search over shapes, conformers and spins, with the learned potential OrbMol-v2, 3 runs (22 to 67 atoms): 84 to 1,103 s each on 4 vCPUs (AMD EPYC).", "PBE0-D3(BJ) relaxations and vibrations, in the DFT code (67 atoms): 238 s on one H200.", "single points in four functionals, with PBE0's charges and bond orders, in the DFT code (67 atoms): 147 s on one H200.", "PBE0-D3(BJ) relaxations and vibrations, in the DFT code (45 atoms): 14,319 s on 16 vCPUs (AMD EPYC).", "single points in four functionals, with PBE0's charges and bond orders, in the DFT code, 2 runs (45 atoms): 1,206 to 1,442 s each on 16 vCPUs (AMD EPYC).", "PBE0-D3(BJ) relaxations and vibrations, in the DFT code (22 atoms): 94 s on 8 vCPUs (AMD EPYC).", "single points in four functionals, with PBE0's charges and bond orders, in the DFT code (22 atoms): 58 s on 8 vCPUs (AMD EPYC).", "PBE0-D3(BJ) single points of the two unrelaxed fragments, in the DFT code (45 atoms): 36 s on 32 vCPUs (AMD EPYC)."]}